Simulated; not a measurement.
{"formula": "KBiMnCl6", "space_group": "P-31c", "property": "magnetocrystalline anisotropy and orbital moments", "method": {"name": "r²SCAN with spin–orbit coupling, in the projected form, by second variation", "program": "dft", "known_error": "On insulators with first-row d³ or high-spin d⁵ ions in our tests, it missed the measured anisotropy by up to 0.35 meV per magnetic atom. On eight of those in the DFT code, second variation missed by up to 0.13 meV, which was half of that crystal's measured value, and gave the wrong sign for one with a tiny anisotropy. r²SCAN has no unique form for spins that can tilt. On 60 random magnets with small cells, in the DFT code but with older PAW data and coarser k-meshes, the spin–orbit part in its multicollinear form, which we trust less, differed from the projected form's by a median of 21%, and had the other sign for 6. In the projected form, second variation came within 10% of self-consistent runs for 56 of the 58 of those that had both."}, "notes": ["These values belong to the calculated collinear order, which may well not be the real one, and another order would have others.", "The anisotropy field is 2K/M, the magnetic hardness is √(K/μ₀M²), and the bound on the energy product is for a coercivity as large as that field.", "With so heavy an element, second variation can be a third off a self-consistent result.", "The anisotropy is for 0 K, and includes the dipolar energy. We haven't tested the orbital moments against measurements.", "The remaining notes are on the crystal's structure and ground state.", "In our tests on five chlorides and bromides, the gap in r²SCAN with a U was up to 1.5 eV too narrow.", "With spin–orbit coupling a gap in r²SCAN+U+rVV10 is usually too narrow, so it needn't be nearer the real one than the gap without.", "r²SCAN+U+rVV10 can choose the wrong magnetic order, or give one to a crystal that really has none."], "caution": "Some of these results are doubtful; see the notes after them.", "structure": {"cell": {"a": 6.839, "c": 13.055}, "sites": [["K", "2b", 0, 0, 0], ["Bi", "2c", "1/3", "2/3", 0.25], ["Mn", "2d", "2/3", "1/3", 0.25], ["Cl", "12i", 0.0192, 0.3788, 0.6357]], "relaxed_in": "r²SCAN+U+rVV10 (U = 1.7 eV on Mn)", "starting_structure": "a calculated one from the Alexandria database"}, "values": {"anisotropy_constant_MJ_per_m3": 0.043, "anisotropy_energy_meV_per_magnetic_atom": 0.071, "easy_axis": "c", "direction_is_clear_of_the_known_error": false, "anisotropy_field_T": 0.49, "magnetic_hardness_parameter": 1.06, "bound_on_the_energy_product_kJ_per_m3": 10, "spin_magnetisation_T": 0.22, "orbital_moments_μB": {"spins along c": {"Mn": 0.005}, "spins along [1 −1 0]": {"Mn": 0.006}}}, "ground_state": {"method": "r²SCAN+U+rVV10", "program": "dft", "energy_above_hull_meV_per_atom": 17, "magnetic_order": "ferromagnetic", "kind_of_order_is_decided_in_this_method": false}, "notes_on_the_results": {"notes": ["Spin–orbit coupling is added to the collinear state by second variation. In r²SCAN the spin moments within atomic spheres are Mn 4.47, Cl 0.03 μB. This calculation leaves out the U, so its moments and gap differ from the ground state's. Without spin–orbit coupling, and on a rough k-mesh, the gap is about 3.6 eV.", "The easy axis comes out as c. Spins at right angles to it, along [1 −1 0], cost 0.071 meV per magnetic atom more, so K = 0.043 MJ/m³. In our tests on insulators semilocal functionals have missed by as much as this K, so which direction is easiest is in some doubt.", "In meV per magnetic atom, the energy along [1 −1 0] less that along c is made of +0.074 from spin–orbit coupling in second variation and −0.003 from the dipolar fields between the atoms (without a sample's shape). Half the change in each element's spin–orbit energy is K +0.000, Bi +0.044, Mn +0.041, Cl −0.003. That splits what two elements cause together equally between them, and would add up to the first part if second order were exact.", "Orbital moments are means over a site's atoms, projected on orthogonalised (Löwdin) atomic orbitals, in second variation, and positive where parallel to the atom's spin.", "The dipolar part is summed over the spin density of the run without spin–orbit coupling. It leaves out each atom's field on itself, taking an atom to be all the points that lie nearest to it. With touching spheres as the atoms, it would be −0.004 meV per magnetic atom, in place of −0.003.", "In its projected form, r²SCAN sees the spin density only along the direction that is being tested, so a tilt of the spins away from that direction has no exchange field.", "The finest k-mesh has 256 points, with a smearing of 0.05 eV. The directions are compared by their free energies at that smearing. The PAW data and the cutoff, of 528 eV, are the defaults of the DFT code.", "The remaining notes are on the crystal's structure and ground state.", "The magnetic order is undecided, since the lowest states are too close to rank with confidence.", "The gap depends on the order: in r²SCAN+U+rVV10 and on the same k-points, another state, with opposed spins and no net moment, has a gap that is 0.06 eV wider."]}, "run_times": {"this_property": ["r²SCAN single point (18 atoms, 32 k-points, spin-polarised): 25 s on 4 vCPUs (Intel Xeon).", "NumPy and SciPy, dipolar sum over the spin density: 29 s on 4 vCPUs (Intel Xeon).", "r²SCAN single point with force-theorem magnetic anisotropy, continued from the converged state, 2 runs (18 atoms, 32 k-points, spin-polarised): 88 s and 2.9 min (256-point k-mesh for the non-self-consistent bands) on 4 vCPUs (Intel Xeon).", "Together these used 21 vCPU-minutes."]}}